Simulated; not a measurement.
{"formula": "Y2ZrCo", "space_group": "Pnma", "property": "electric field gradients and quadrupole couplings", "method": {"name": "r²SCAN", "program": "dft", "known_error": "In our tests on 74 crystals, none a known magnet or with a U, 83 quadrupole couplings lay typically 10% from the measured ones, but small ones can be far off, and in four salts with nearly degenerate d orbitals Fe's Mössbauer splittings were mostly 1.6 to 3 times too large."}, "notes": ["The gradients are for atoms at rest. Vzz is the tensor's principal value of largest size. A coupling is the size of eQVzz/h, for the isotope's tabulated quadrupole moment Q (Stone, IAEA, INDC(NDS)-0833, 2021).", "The gradients are those of the magnetic state, whose order, uneven filling of the orbitals or slight distortion can give a site a gradient or an asymmetry that the structure's symmetry forbids. Where it makes a site's atoms differ, the largest is given. An NQR line leaves out the hyperfine field of that order, which would split it.", "The remaining notes are on the crystal's structure and ground state.", "r²SCAN puts the magnetic metals Cr, Fe and Co too low in energy beside many of their compounds, so one that has been made can seem unstable, most of all where that element is among its competing phases."], "caution": "Some of these results are doubtful; see the notes after them.", "values": {"sites": {"Y": {"Vzz_1e21_V_per_m2": -5.31, "asymmetry": 0.66}, "Zr": {"Vzz_1e21_V_per_m2": -4.2, "asymmetry": 0.29, "isotope": "91Zr", "quadrupole_coupling_size_MHz": 17.9, "highest_NQR_line_MHz": 5.27}, "Co": {"Vzz_1e21_V_per_m2": -8.79, "asymmetry": 0.64, "Vzz_axis": "along b", "isotope": "59Co", "quadrupole_coupling_size_MHz": 89.2, "highest_NQR_line_MHz": 18.3}}}, "structure": {"cell": {"a": 6.628, "b": 9.37, "c": 6.179}, "sites": [["Y", "8d", 0.1786, 0.0672, 0.181], ["Zr", "4c", 0.0517, 0.25, 0.6488], ["Co", "4c", 0.3845, 0.25, 0.4882]], "relaxed_in": "r²SCAN", "starting_structure": "a calculated one from the Alexandria database"}, "ground_state": {"method": "r²SCAN", "program": "dft", "energy_above_hull_meV_per_atom": 138, "magnetic_order": "ferromagnetic", "kind_of_order_is_decided_in_this_method": false}, "notes_on_the_results": {"notes": ["By Löwdin's projections, Co's d orbitals hold 7.96 electrons, and dxy + dx²−y² − (dxz + dyz)/2 − dz² is −0.07, with z along the axis of Vzz. These counts move charge from anions to cations, so they compare only between sites with like neighbours, and to about 0.03 electron. A positive imbalance makes Vzz more positive, but uneven p orbitals, which aren't counted, often outweigh it.", "At Y and Zr, a coarser mesh of k-points may change the gradient by up to a quarter, or by 0.04 × 10²¹ V/m² where it is small.", "The remaining notes are on the crystal's structure and ground state.", "The magnetic order is undecided, since the lowest states are too close to rank with confidence. DFT often gives a metal weak moments that the real one lacks, so this one's may not be real."]}, "run_times": {"this_property": ["r²SCAN single point with electric field gradients, 2 runs (16 atoms, spin-polarised): 82 s (490 k-points) and 1.7 min (240 k-points) on 16 vCPUs.", "r²SCAN single point (16 atoms, 240 k-points, spin-polarised): 2.1 min on 16 vCPUs (Intel Xeon).", "Together these used 83 vCPU-minutes."]}}